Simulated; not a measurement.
{"formula": "BaBi6O4(PO4)4", "space_group": "P-1", "property": "band gap under pressure", "method": {"name": "r²SCAN, from cells of slightly less and more volume with the shape and atoms relaxed, at 0 K", "program": "dft", "known_error": "In our tests of r²SCAN on nine mostly stiff crystals without moments, the gap's dE/d ln V was on average 1.0 eV from the measured one and its dE/dP 7 meV per GPa, though a soft crystal's error per GPa can be many times that."}, "notes": ["The slopes leave out spin–orbit coupling, which can change them.", "The remaining notes are on the crystal's structure and ground state.", "With spin–orbit coupling a gap in r²SCAN is usually too narrow, so it needn't be nearer the real one than the gap without."], "caution": "Some of these results are doubtful; see the notes after them.", "values": {"gap_slope_with_pressure_meV_per_GPa": 64.5, "gap_slope_with_log_volume_eV": -4.03, "least_direct_gap_slope_with_log_volume_eV": null, "hydrostatic_bulk_modulus_GPa": 62.6}, "structure": {"cell": {"a": 7.075, "b": 7.676, "c": 9.205, "alpha": 107.59, "beta": 92.55, "gamma": 111.82}, "sites": [["Ba", "1a", 0, 0, 0], ["Bi", "2i", 0.2011, 0.6923, 0.6705], ["Bi", "2i", 0.3268, 0.1181, 0.5082], ["Bi", "2i", 0.4378, 0.7902, 0.0833], ["P", "2i", 0.0441, 0.2714, 0.7541], ["P", "2i", 0.3533, 0.408, 0.2632], ["O", "2i", 0.041, 0.7796, 0.4182], ["O", "2i", 0.1332, 0.8209, 0.1644], ["O", "2i", 0.1386, 0.2836, 0.2879], ["O", "2i", 0.1507, 0.5006, 0.8328], ["O", "2i", 0.1985, 0.1718, 0.7582], ["O", "2i", 0.3304, 0.902, 0.8994], ["O", "2i", 0.3634, 0.3384, 0.0897], ["O", "2i", 0.3925, 0.6314, 0.3204], ["O", "2i", 0.4411, 0.9676, 0.6326], ["O", "2i", 0.4828, 0.6243, 0.6434]], "relaxed_in": "r²SCAN", "starting_structure": "a measured one from the Crystallography Open Database"}, "ground_state": {"method": "r²SCAN", "program": "dft", "energy_above_hull_meV_per_atom": 0, "band_gap_eV": 4.09, "band_gap_with_spin_orbit_eV": 3.56, "magnetic_order": "none"}, "notes_on_the_results": {"notes": ["With 2% less and more volume (steps of 0.02 in ln V), and the shape and atoms relaxed, the pressure changes by +1.34 and −1.16 GPa, which is a bulk modulus of 62.6 GPa. Each 1% of volume changes a by 0.32%, b by 0.36% and c by 0.33%, and the angles too.", "The r²SCAN gap changes by +79 meV when squeezed and by −83 meV when stretched, so dE/d ln V is −4.03 eV and dE/dP is 64.5 meV per GPa.", "The least direct gap changes by +74 meV when squeezed and by −93 meV when stretched. Those make no single slope. The squeezed side alone gives a dE/d ln V of −3.70 eV and the stretched side −4.67, and neither counts as a result.", "The remaining notes are on the crystal's structure and ground state.", "Without spin–orbit coupling, a wide gap in r²SCAN of an oxide of Bi is typically within about 10% of the measured edge of absorption."]}, "run_times": {"this_property": ["r²SCAN relaxation in a fixed cell, 11 runs (31 atoms, 100 k-points): from 49 s (4 steps) to 2.3 min (8 steps) on 16 vCPUs (AMD EPYC), summing to 16 min.", "r²SCAN single point with band energies, 3 runs (31 atoms, 24 k-points, bands at 55 k-points): 17 to 20 s each on 16 vCPUs (AMD EPYC), summing to 56 s.", "Together these used 4.6 vCPU-hours."]}}